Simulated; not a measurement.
{"formula": "CdSnSBr2", "space_group": "Cmcm", "property": "band gap", "method": {"name": "HSE06, without phonons or spin–orbit coupling, but for the values that name the coupling", "program": "dft", "known_error": "In our tests on 150 semiconductors to which it gave 1 to 4 eV, HSE06 missed the measured gap by 0.3 eV on average, and was up to about 1 eV too narrow in ionic ones."}, "notes": ["HSE06's band edges were sought on its k-mesh, at points where the ground state's bands lie at or near their edges, and where its own levels pointed to a narrower gap. So a place that symmetry doesn't fix is usually taken from those bands, and is only rough.", "The change that spin–orbit coupling makes to the gap is from HSE06 made self-consistent with it.", "Coordinates of k are in the reciprocal axes of the conventional cell."], "structure": {"cell": {"a": 4.044, "b": 13.857, "c": 9.66}, "sites": [["Cd", "4a", 0, 0, 0], ["Sn", "4c", 0, 0.3075, 0.25], ["S", "4c", 0, 0.9326, 0.25], ["Br", "8f", 0, 0.3612, 0.5533]], "relaxed_in": "r²SCAN+rVV10", "starting_structure": "a calculated one from the Open Quantum Materials Database"}, "values": {"band_gap_eV": 2.98, "gap_type": "indirect", "valence_top_at": "near k = (0, 1, 0.42)", "conduction_bottom_at": "Γ", "least_direct_gap_eV": 3.08, "least_direct_gap_at": "Γ", "band_gap_with_spin_orbit_eV": 2.96, "least_direct_gap_with_spin_orbit_eV": 3.06}, "measured": ["Measured on CdSnSBr2 (orthorhombic): band gap 2.72 eV."], "ground_state": {"method": "r²SCAN+rVV10", "program": "dft", "energy_above_hull_meV_per_atom": 0, "band_gap_eV": 2.49, "band_gap_with_spin_orbit_eV": 2.48, "magnetic_order": "none"}, "run_times": {"this_property": ["HSE06 single point with band energies, 2 runs (10 atoms): 13 s (48 k-points, bands at 3 k-points) and 13 s (20 k-points, bands at 1 k-point) on 16 vCPUs.", "HSE06+SOC single point with band energies (10 atoms, 20 k-points, bands at 1 k-point): 38 s on 16 vCPUs (AMD EPYC).", "Together these used 17 vCPU-minutes."]}}